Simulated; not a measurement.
{"formula": "Ag2ZnIn2S5", "space_group": "Cm", "property": "surface energy and band edges", "of": {"face": "(7 1 -2)", "terminations": ["AgZnInS2, with AgInS3 at 0.15 Å beneath it as cut", "AgInS3, with AgZnInS2 at 0.15 Å beneath it as cut"]}, "method": {"name": "r²SCAN on a slab", "program": "dft"}, "notes": ["The slab's two sides differ, so its energy and stress are their means, and any pair of numbers is in the order of the terminations.", "The slab is bare and stoichiometric. A learned potential (PET-OMat) chose its cut.", "The remaining notes are on the crystal's structure and ground state.", "r²SCAN puts Cu's and Ag's filled d levels too high, so such a compound's gap is typically 0.6 to 1.1 eV too narrow, and can close."], "caution": "Some of these results are doubtful; see the notes after them.", "structure": {"cell": {"a": 20.972, "b": 3.984, "c": 5.849, "beta": 106.12}, "sites": [["Ag", "2a", 0, 0, 0], ["Ag", "2a", 0.2118, 0, 0.206], ["Zn", "2a", 0.4117, 0, 0.4127], ["In", "2a", 0.6032, 0, 0.6118], ["In", "2a", 0.8092, 0, 0.8003], ["S", "2a", 0.1066, 0, 0.8678], ["S", "2a", 0.3167, 0, 0.067], ["S", "2a", 0.5033, 0, 0.2746], ["S", "2a", 0.7061, 0, 0.4747], ["S", "2a", 0.903, 0, 0.6209]], "relaxed_in": "r²SCAN", "starting_structure": "a calculated one, made by putting other elements into a structure from the Materials Project or the Crystallography Open Database and relaxing it with the learned potential PET-OMat", "slab": {"atoms": 90, "thickness_A": 18.3, "surface_cell": {"a": 9.88, "b": 12.08, "gamma": 104.8}}}, "values": {"mean_surface_energy_J_per_m2": null, "ionisation_energy_eV": null, "electron_affinity_eV": null}, "ground_state": {"method": "r²SCAN", "program": "dft", "energy_above_hull_meV_per_atom": 21, "magnetic_order": "none"}, "notes_on_the_results": {"notes": ["As cut, the slab has an electric field inside, from a polar cut or from charge that passes between its sides, and it wasn't relaxed. Another termination of this face needn't have one. Such a field tilts a slab's levels, and makes its energy depend on its thickness. So its figures are unreliable, and none is given as a value.", "The cut breaks 3.5 Ag–S (2.55 to 2.56 Å), 3.5 In–S (2.47 to 2.51 Å) and 1.7 Zn–S (2.28 to 2.37 Å) bonds per nm², for the two new faces together."], "on_the_method": {"known_error": "None applies, since it gives no value."}}, "run_times": {"this_property": ["The learned potential PET-OMat, first guess at the structure, which DFT may not use (10 atoms): 14 s on 4 vCPUs (AMD EPYC).", "The learned potential PET-OMat, screening and relaxations of candidate slabs, 5 runs (at most 128 atoms): from 50 s (1 face) to 3.6 min (15 faces) on 16 vCPUs, summing to 7.5 min.", "r²SCAN relaxation in a fixed cell, 2 runs (8 k-points, cell with vacuum): 71 s (60 atoms, 5 steps) and 2.6 min (90 atoms, 7 steps) on 16 vCPUs (AMD EPYC).", "r²SCAN single point, 19 runs: from 9 s (10 atoms, 153 k-points) to 4.8 min (80 atoms, 42 k-points, cell with vacuum) on 16 vCPUs (AMD EPYC), summing to 23 min.", "r²SCAN single point, 3 runs (10 atoms): from 28 s (144 k-points) to 31 s (160 k-points) on 4 vCPUs (AMD EPYC), summing to 88 s.", "r²SCAN single point with band energies (90 atoms, 10 k-points, bands at 14 k-points, cell with vacuum): 3.1 min on 16 vCPUs (AMD EPYC).", "r²SCAN single point with band energies (10 atoms, 100 k-points, bands at 1 k-point): 16 s on 4 vCPUs (AMD EPYC).", "HSE06 single point, 2 runs: 25 s (10 atoms, 100 k-points) and 3.0 min (60 atoms, 3 k-points, cell with vacuum) on 16 vCPUs (AMD EPYC).", "Together these used 11 vCPU-hours.", "These runs were for 7 cuts of its faces together."]}}